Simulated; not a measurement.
{"formula": "Li2CeN2", "space_group": "P-3m1", "property": "lattice thermal conductivity", "of": {"temperature_K": 300}, "method": {"name": "the phonons' Boltzmann equation with three-phonon, four-phonon and isotope scattering, and wave-like tunnelling between branches, on forces from r²SCAN", "program": "The DFT code, phono3py 4.13 and FourPhonon 1.3, with our own scripts for the force constants", "known_error": "In our test of r²SCAN near 300 K on 7 crystals with such strongly damped phonons, it was typically a factor of 1.4 from the measured value, and mostly too low."}, "notes": ["The crystal is taken as perfectly ordered, and any mixing of its elements on one kind of site, as in a solid solution, would usually lower the conductivity, and greatly if their masses differ widely.", "The conductivity is a mean over directions, for the perfect lattice as it is at 0 K, whether or not that survives to this temperature.", "The force constants were fitted to the forces in 114 randomly displaced supercells, with Born charges found by perturbation theory with r²SCAN.", "The strongest bonds set the cubic forces' share, which says little of a loosely held atom.", "The carriers' medians are weighted by the heat that each mode carries, and that of the free path needn't be the product of the other two. These medians follow whichever modes still carry the heat, so more scattering can raise them.", "Branches are counted from the lowest at each wavevector.", "The phonons' mesh has 2,475 wavevectors, and a listed mode's share of the heat is that of all its equivalent wavevectors together. The modes nearest Γ also stand for the longer waves that the mesh misses, so their shares, and those of the lowest frequencies, depend on the mesh.", "Tunnelling between branches is in the conductivity, and is left out of the shares of the heat and of the medians.", "Wavevectors q are in the reciprocal axes of the conventional cell.", "The remaining notes are on the crystal's structure and ground state.", "The gap in r²SCAN is typically 20 to 30% too narrow, by our tests."], "caution": "Some of these results are doubtful; see the notes after them.", "values": {"conductivity_W_per_m_K": 7.6, "conductivity_by_axis_W_per_m_K": {"a": 8.5, "b": 8.5, "c": 5.7}, "isotopically_pure_conductivity_W_per_m_K": 7.6, "conductivity_in_100_nm_grains_W_per_m_K": 5.2, "conductivity_by_axis_within_one_100_nm_grain_W_per_m_K": {"a": 6.1, "b": 6.1, "c": 3.5}, "frequency_below_which_heat_is_carried_in_100_nm_grains_cm-1": {"50%": 98, "90%": 186}, "percent_of_heat_by_the_lowest_three_branches_in_100_nm_grains": 92, "lattice_thermal_diffusivity_mm2_per_s": 2.8, "isochoric_heat_capacity_MJ_per_m3_K": 2.73, "heat_carriers": {"median_free_path_nm": 31, "median_speed_km_per_s": 3.6, "median_lifetime_ps": 8.6, "percent_of_heat_capacity_that_carries_half_the_heat": 1.0}, "frequency_below_which_heat_is_carried_cm-1": {"50%": 83, "90%": 161}, "percent_of_heat_by_frequency_cm-1": {"0 to 50": 24, "50 to 100": 41, "100 to 150": 22, "150 to 200": 7, "200 to 250": 1, "250 to 300": 1, "over 300": 4}, "percent_of_heat_by_branch": {"1": 19, "2": 39, "3": 36, "4": 0, "5": 1, "6": 0, "7 to 15": 5}, "modes_that_carry_the_most_heat": [{"branch": 3, "at": "q = (1/15, 0, 0)", "equivalent_wavevectors": 6, "frequency_cm-1": 49, "speed_km_per_s": 6.9, "lifetime_ps": 25, "percent_of_heat": 5.2}, {"branch": 2, "at": "q = (1/15, 0, 0)", "equivalent_wavevectors": 6, "frequency_cm-1": 28, "speed_km_per_s": 4.1, "lifetime_ps": 37, "percent_of_heat": 2.8}, {"branch": 3, "at": "q = (0, 0, 1/11)", "equivalent_wavevectors": 2, "frequency_cm-1": 33, "speed_km_per_s": 5.9, "lifetime_ps": 66, "percent_of_heat": 2.7}, {"branch": 2, "at": "q = (1/15, 0, 1/11)", "equivalent_wavevectors": 6, "frequency_cm-1": 40, "speed_km_per_s": 4.2, "lifetime_ps": 42, "percent_of_heat": 2.6}, {"branch": 3, "at": "q = (0, 1/15, 1/11)", "equivalent_wavevectors": 6, "frequency_cm-1": 61, "speed_km_per_s": 6.5, "lifetime_ps": 17, "percent_of_heat": 2.6}, {"branch": 1, "at": "q = (1/15, 0, 1/11)", "equivalent_wavevectors": 6, "frequency_cm-1": 36, "speed_km_per_s": 3.8, "lifetime_ps": 45, "percent_of_heat": 2.4}, {"branch": 3, "at": "q = (1/15, 1/15, 1/11)", "equivalent_wavevectors": 12, "frequency_cm-1": 88, "speed_km_per_s": 6.2, "lifetime_ps": 10, "percent_of_heat": 2.3}, {"branch": 1, "at": "q = (1/15, 0, 0)", "equivalent_wavevectors": 6, "frequency_cm-1": 24, "speed_km_per_s": 3.5, "lifetime_ps": 35, "percent_of_heat": 1.9}], "heat_capacity_weighted_anharmonic_linewidth_percent_of_frequency": 4.9, "cubic_forces_at_classical_thermal_displacements_percent_of_harmonic": 14, "four_phonon_percent_of_heat_carrying_phonons_scattering": 8, "tunnelling_percent_of_conductivity": 5}, "structure": {"cell": {"a": 3.575, "c": 5.44}, "sites": [["Li", "2d", "1/3", "2/3", 0.396], ["Ce", "1a", 0, 0, 0], ["N", "2d", "1/3", "2/3", 0.7726]], "relaxed_in": "r²SCAN", "starting_structure": "a calculated one from the Materials Project"}, "ground_state": {"method": "r²SCAN", "program": "dft", "energy_above_hull_meV_per_atom": 0, "magnetic_order": "none"}, "notes_on_the_results": {"notes": ["The conductivity would be 9% higher without four-phonon scattering, and 1% higher in the relaxation-time approximation.", "Our own correction for the longest sound waves, which phono3py's mesh samples poorly, gives 11% of the conductivity.", "The grains' walls are taken to scatter every phonon. The conductivity in grains includes 0.35 W/(m K) of tunnelling, which was calculated again with the walls' scattering added to the modes' widths. The values by axis within one grain include tunnelling.", "Tunnelling isn't calculated again for the mean values without four-phonon scattering and with one isotope of each element, but is held at 0.36 W/(m K).", "By the fitted force constants, the lowest optical mode at Γ is 221 cm⁻¹, moving the atoms mostly perpendicular to c, with 45% of its kinetic energy on N, 33% on Li and 23% on Ce; and the lowest mode of the waves that double the cell, at A, is 74 cm⁻¹, moving the atoms mostly perpendicular to c, with 91% of its kinetic energy on Ce. A mode can be low because its atoms are heavy, so these shares needn't show which atom is held most loosely.", "At 300 K its phonons are strongly damped. Heat then also shifts their frequencies, which is left out, and can change the value by a third or more.", "A separate calculation of its harmonic spectrum, by frozen waves, found no imaginary mode at its own wavevectors."]}, "run_times": {"this_property": ["Drawing of randomly displaced supercells: 2 s on 4 vCPUs (Intel Xeon).", "r²SCAN single point, 114 runs: from 13 s (20 atoms, 30 k-points) to 2.0 min (30 atoms, 15 k-points) on 4 vCPUs, summing to 68 min.", "r²SCAN single point, 4 runs (30 atoms): from 16 s (36 k-points) to 38 s (63 k-points) on 16 vCPUs, summing to 2.0 min.", "r²SCAN DFPT permittivity and Born charges with their ground state (5 atoms, 288 k-points, 288-point k-mesh for the field's response in a reduced basis, 1,120-point k-mesh for the sum of the electric susceptibility): 43 s on 4 vCPUs (Intel Xeon 6975P-C).", "phono3py and FourPhonon, phonon Boltzmann transport with three-phonon scattering and randomly sampled four-phonon processes, after a fit of force constants to given forces (5 atoms, 2,475 three-phonon q-points): 2.4 min on 16 vCPUs (Intel Xeon).", "Together these used 5.8 vCPU-hours."]}}